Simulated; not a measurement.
{"formula": "BaZnNpO5", "space_group": "C2/c", "property": "band gap", "method": {"name": "HSE06, without phonons or spin–orbit coupling", "program": "dft", "known_error": "We have no test on such magnets, and in our tests on four magnetic dioxides of actinides HSE06 missed the measured gap by 0.3 eV on average."}, "notes": ["Spin–orbit coupling, which is left out, splits a partly filled f shell, and may change this gap markedly.", "Coordinates of k are in the reciprocal axes of the conventional cell.", "The remaining notes are on the crystal's structure and ground state.", "A partly filled 5f shell has several states in r²SCAN, and a calculation can end in one that is up to 0.1 eV per atom above the lowest, with another gap and another ranking of the magnetic orders.", "The ground state's moments on neptunium are the spins alone, without the orbital moments that spin–orbit coupling brings. The real moments on neptunium, and their order, may be quite different, or they may vanish.", "r²SCAN puts the filled 5f levels of neptunium too high and the empty ones too low, so the real gap may be much wider than r²SCAN's, as it was by 1.5 to 2 eV in our tests of three dioxides.", "r²SCAN can choose the wrong magnetic order, or give one to a crystal that really has none."], "values": {"band_gap_eV": 3.55, "gap_type": "indirect", "valence_top_at": "zone-boundary point k = (0, 1, 0)", "conduction_bottom_at": "Γ", "least_direct_gap_eV": 3.69, "least_direct_gap_at": "zone-boundary point k = (0, 1, 0)", "band_gap_with_spin_orbit_eV": null}, "structure": {"cell": {"a": 7.244, "b": 9.771, "c": 7.991, "beta": 113.9}, "sites": [["Ba", "4e", 0, 0.333, 0.25], ["Zn", "4e", 0, 0.6912, 0.25], ["Np", "4a", 0, 0, 0], ["O", "4e", 0, 0.0655, 0.25], ["O", "8f", 0.091, 0.1959, 0.5951], ["O", "8f", 0.2077, 0.4398, 0.9074]], "relaxed_in": "r²SCAN", "starting_structure": "a calculated one from the Alexandria database"}, "ground_state": {"method": "r²SCAN", "program": "dft", "energy_above_hull_meV_per_atom": 69, "band_gap_eV": 1.93, "band_gap_with_spin_orbit_eV": 1.58, "magnetic_order": "antiferromagnetic"}, "notes_on_the_results": {"notes": ["HSE06 with spin–orbit coupling isn't set up here for magnets. The change that the coupling makes in r²SCAN would leave a gap of 3.20 eV, but what it does to this partly filled shell there needn't hold in HSE06."]}, "run_times": {"this_property": ["HSE06 single point with band energies, 2 runs (16 atoms, 30 k-points, spin-polarised): 6.2 min (bands at 6 k-points) and 9.0 min (bands at 4 k-points) on 16 vCPUs (Intel Xeon).", "PBEsol+U single point, 2 runs (16 atoms, 12 k-points, spin-polarised): 20 to 23 s each on 4 vCPUs (Intel Xeon).", "PBEsol+U search for the lowest filling of the orbitals (16 atoms, 12 k-points, spin-polarised, light settings): 13 s on 4 vCPUs (Intel Xeon).", "Together these used 4.1 vCPU-hours."]}}